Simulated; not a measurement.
{"formula": "Mg2Si2AsP3", "space_group": "C2", "property": "point defect", "of": {"defect": "Li on Mg's site"}, "method": {"name": "r²SCAN supercell at one k-point, searched from several starting structures in PBEsol, corrected for its size, and set against HSE06's band edges", "program": "VASP 6.6.1, with our DFT code for the band edges and the permittivity, and pydefect 0.10.1 for the correction", "known_error": "Twenty-four acceptors' levels were 0.26 eV from measured ones on average, and mostly too deep; formation energies were 0.5 eV off for Schottky and Frenkel pairs, nearly all in halides, and a like calculation of neutral oxygen vacancies was 0.8 eV off."}, "notes": ["Charges from +1 to −1 were calculated, in a supercell of 48 atoms whose images lie 10.5 Å apart. There, at one mean-value k-point, away from Γ, VASP relaxed eight defect structures with PBEsol, and then, with r²SCAN, the best at each charge that the defect held. A relaxation stops, often at its first step in the second functional, once it is predicted to gain under 4 meV more in the first or 8 meV in the second, and that gain is counted. One that runs out of steps may have up to 50 meV left. The size correction (after Kumagai and Oba) uses a static permittivity of 10.2 to 10.6 by axis.", "The remaining notes are on the crystal's structure and ground state.", "The gap in r²SCAN is typically 20 to 30% too narrow, by our tests."], "caution": "Some of these results are doubtful; see the notes after them.", "values": {"host_band_gap_eV": 1.93, "stable_charges": [0, -1], "transition_levels": [{"charges": "0/-1", "above_valence_band_eV": 0.16, "below_conduction_band_eV": 1.77, "kind": "probably a shallow acceptor"}], "formation_energy_with_fermi_level_at_valence_band_top_eV": {"+1": 2.03, "0": 1.48, "-1": 1.64}, "formation_energy_with_fermi_level_in_mid_gap_eV": 0.67, "growth_for_these_energies": {"favours_the_defect": "most", "chemical_potentials_from_elements_at_0_K_eV": {"Li": -1.25, "Mg": -1.35}, "in_equilibrium_with": ["solid MgSiP₂ from the Materials Project", "solid SiAs (structure by analogy)", "solid SiAs₂ from the Materials Project", "solid LiMgAs from the Materials Project"]}, "unpaired_electrons": {"0": 1, "-1": 0}}, "structure": {"cell": {"a": 11.771, "b": 5.752, "c": 5.788, "beta": 118.86}, "sites": [["Mg", "4c", 0.129, 0, 0.8723], ["Si", "4c", 0.127, 0.512, 0.3821], ["As", "2a", 0, 0.2937, 0], ["P", "2b", 0, 0.7171, 0.5], ["P", "4c", 0.2502, 0.2594, 0.7063]], "relaxed_in": "r²SCAN", "starting_structure": "a calculated one from the Open Quantum Materials Database"}, "ground_state": {"method": "r²SCAN", "program": "our DFT code", "energy_above_hull_meV_per_atom": 3, "magnetic_order": "none"}, "notes_on_the_results": {"notes": ["Aligned by the mean electrostatic potential, HSE06's valence-band top lies 0.29 eV below r²SCAN's, and its conduction-band bottom 0.07 eV above r²SCAN's, whose gap is 1.58 eV with the supercell's settings. Unless it is said below, a deep level stays put while those edges move, so its depth changes by that edge's shift.", "At a charge of 0 the hole has a wide orbital made of the band's own states, so that hole's energy is counted from the valence-band top, and moves with it from r²SCAN to HSE06.", "At a charge of −1, it has 3 P at 2.47 Å and 1 As at 2.52 Å, where Mg had 3 P at 2.55 Å and 1 As at 2.61 Å. At a charge of 0, with one unpaired electron and 52% of the atoms' spin on one As and two P, it has 3 P at 2.48 to 2.53 Å and 1 As at 2.59 Å, where Mg had 3 P at 2.55 Å and 1 As at 2.61 Å.", "At a charge of +1 it or the atoms near it can rearrange, but the best such structure that was found misses being stable by 0.55 eV where it comes nearest: it has 3 P at 2.34 to 2.53 Å and 1 As at 2.45 Å, where Mg had 3 P at 2.55 Å and 1 As at 2.61 Å, and lies 0.5 Å off the site, and one P atom has moved 1.2 Å off its site.", "These energies put the crystal 3 meV per atom above its competing phases of other formulas, which is within the functional's error, so it is taken as level with them, which narrows the chemical potentials' range or fixes them.", "The following capture's numbers are only for information, and aren't settled, since a carrier has a wide orbital, which so small a cell confines. At a charge of 0 the defect can capture an electron from the conduction-band bottom, which frees 1.77 eV. The atoms then move, by 1.2 amu^½ Å in mass-weighted distance, and give 0.11 eV to phonons, so the emission peaks at 1.66 eV. Of that relaxation, 0.04 eV is the correction for the cell's size, mostly for the ions' polarisation beyond it. The motion and its forces are only those within the cell. They relax too little within the cell for the phonons' energy to be told from noise, but by a classical estimate the band is 0.17 eV wide at half its height at 300 K. As it came, that energy is 38 meV, for a Huang–Rhys factor of 2.7, which is only for information. The two states' parabolas cross 6.6 eV up, which is the classical barrier to capture without light. Any error in HSE06's gap passes into these energies.", "With the Fermi level less than 0.29 eV below the conduction-band bottom its energy is below zero, so it would form until it had pushed the Fermi level back.", "The level (0/−1) is probably shallow, since nearly all of its depth is the correction for the cell's size. Only the nearest neighbours are listed, so longer bonds may be left out."]}, "run_times": {"this_property": ["Our DFT code, r²SCAN single point (8 atoms, 60 k-points): 11 s on 4 vCPUs (AMD EPYC).", "Our DFT code, HSE06 single point with band energies (8 atoms, 60 k-points, bands at 4 k-points): 62 s on 16 vCPUs (AMD EPYC).", "Our DFT code, r²SCAN single point with band energies (8 atoms, 5×5×5 k-mesh, bands at 4 k-points): 10 s on 4 vCPUs (AMD EPYC).", "Our DFT code, r²SCAN DFPT Γ-point phonons, permittivity and Born charges with their ground state (8 atoms, 96 k-points, further k-points of its own for the field's response): 38 s on 16 vCPUs (AMD EPYC).", "pydefect, finite-size charge corrections, 9 runs: 2 to 3 s each on 4 vCPUs (AMD EPYC), summing to 26 s.", "Its runs, timed or not, include those on the perfect crystal, and any on an element, but not those behind its hull of competing phases."]}}